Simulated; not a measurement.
{"formula": "K2Na2F5", "space_group": "C2/m", "property": "magnetic ground state among collinear orders", "method": {"name": "r²SCAN", "program": "dft", "known_error": "On insulators without a U in our tests, it told rightly whether a magnet has a net moment or is an antiferromagnet in 124 of 135, missed measured ordered moments by 0.4 μB on average, and gave an order to 9 of 22 that really have none. Its competing phases and elements may have used any of our builds. Put on one zero, their energies agreed within 0.13 meV per atom in nine of ten, but about one magnetic run in fifty ended in another state."}, "notes": ["The moments are spins alone, and a site's is that within a sphere whose radius is about 0.4 of its atom's shortest bond.", "A label such as F1 counts that element's sites, in the structure's order.", "Where the moments lie on non-metals, the gap in r²SCAN can be far narrower than a hybrid functional's."], "caution": "Some of these results are doubtful; see the notes after them.", "values": {"magnetic_order": "ferromagnetic", "kind_of_order_is_decided_in_this_method": false, "net_moment_μB_per_formula_unit": 1.0, "magnetisation_T": 0.083, "site_moments_μB": {"F1": 0.52, "F2": 0.24}}, "structure": {"cell": {"a": 11.268, "b": 4.866, "c": 5.786, "beta": 117.72}, "sites": [["K", "4i", 0.3862, 0, 0.1055], ["Na", "4i", 0.1361, 0, 0.4269], ["F", "2a", 0, 0, 0], ["F", "4i", 0.1189, 0, 0.7909], ["F", "4i", 0.3574, 0, 0.5877]], "relaxed_in": "r²SCAN", "starting_structure": "a calculated one from the Alexandria database"}, "ground_state": {"method": "r²SCAN", "program": "dft", "energy_above_hull_meV_per_atom": 62}, "notes_on_the_results": {"notes": ["The lowest orders that were compared lie within 1 meV per magnetic atom of each other, so in this method the crystal would order only below about 10 K, if at all, unless other pairs of spins couple more strongly.", "The magnetic order is undecided, since the lowest states are too close to rank with confidence. One of them has opposed spins and no net moment, and the values are for another.", "This is the lowest state found from seven collinear starts. With the full k-points, and relaxed only where that promised a gain, the best other state, in which the share of F1–F1 pairs that are opposed is all at 4.87 Å, none at 5.79 Å and half at 6.14 Å, lies within 0.1 meV per magnetic atom of it. The atoms that count as magnetic here are 1/5 of the F."]}}